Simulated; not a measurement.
{"formula": "RbCoFe2Br8", "space_group": "P1", "property": "refractive index and optical absorption", "method": {"name": "r²SCAN+U+rVV10 by independent particles, moved to HSE06's gap, without excitons, local fields, phonons or spin–orbit coupling", "program": "dft", "known_error": "We have no test on magnets, and in our tests on 54 other crystals with direct gaps over 1.2 eV, it missed the refractive index measured below the gap by 3% on average."}, "notes": ["In a magnet one shift for all transitions is crude, and those within an ion's own shell, which colour many such crystals, are missing.", "The onsets share the error of HSE06's gap. In our tests on 44 magnetic insulators of 3d metals, HSE06 missed the measured gap, mostly an edge of absorption, by 0.7 eV on average, and was usually too wide.", "Coordinates of k are in the reciprocal axes of the conventional cell.", "The remaining notes are on the crystal's structure and ground state.", "In our tests on five chlorides and bromides, the gap in r²SCAN with a U was up to 1.5 eV too narrow.", "r²SCAN+U+rVV10 can choose the wrong magnetic order, or give one to a crystal that really has none.", "With a U, an order of the d orbitals can distort a crystal far more than it really does."], "caution": "The crystal's structure or ground state is in some doubt; see the notes after the results.", "structure": {"cell": {"a": 6.454, "b": 6.498, "c": 9.558, "alpha": 82.96, "beta": 82.58, "gamma": 69.48}, "sites": [["Rb", "1a", 0, 0, 0], ["Co", "1a", 0.9943, 0.0002, 0.5169], ["Fe", "1a", 0.3975, 0.3963, 0.3025], ["Fe", "1a", 0.6288, 0.6297, 0.7196], ["Br", "1a", 0.2181, 0.7276, 0.7048], ["Br", "1a", 0.2436, 0.2459, 0.5094], ["Br", "1a", 0.2807, 0.7872, 0.3044], ["Br", "1a", 0.3242, 0.3133, 0.088], ["Br", "1a", 0.685, 0.6772, 0.9548], ["Br", "1a", 0.727, 0.2199, 0.7074], ["Br", "1a", 0.7669, 0.7676, 0.4904], ["Br", "1a", 0.7912, 0.2823, 0.3057]], "relaxed_in": "r²SCAN+U+rVV10 (U = 2.3 eV on Co and 2.5 eV on Fe)", "starting_structure": "a calculated one from the Alexandria database"}, "values": {"refractive_index_at_long_wavelengths": 1.96, "electronic_permittivity": 3.85, "refractive_index_at_589_nm": 2.09, "refractive_index_at_589_nm_by_polarisation": {"at 24° from c": 2.06, "at 53° from b": 2.08, "at 44° from a": 2.12}, "birefringence_at_long_wavelengths": 0.035, "birefringence_at_589_nm": 0.065, "abbe_number": null, "onset_of_direct_absorption_at_1_per_μm_eV": 1.68, "onset_above_band_gap_eV": 0.22, "onset_of_direct_absorption_at_10_per_μm_eV": 2.73, "direct_absorption_at_589_nm_per_μm": 0, "efficiency_of_an_ideal_solar_cell_0.5_μm_thick_by_direct_absorption_percent": 18.0}, "ground_state": {"method": "r²SCAN+U+rVV10", "program": "dft", "energy_above_hull_meV_per_atom": 79, "magnetic_order": "ferrimagnetic", "kind_of_order_is_decided_in_this_method": false}, "notes_on_the_results": {"notes": ["Every transition is moved up by 0.58 eV, which makes the least direct gap 1.49 eV, as in HSE06. The band gap in HSE06 is 1.47 eV, and without phonons nothing is absorbed between the two.", "The transition across r²SCAN+U+rVV10's least direct gap, at a point near k = (0.31, −0.22, 0.09), is forbidden or nearly so: its Kane energy 2|p|²/m is under 0.01 eV. No transition at that point up to 3.0 eV higher has a mean Kane energy of 1 eV.", "Some polarisation reaches 1 per μm at 1.50 eV, and at 1.71 eV all of them do, a spread of 0.21 eV. The first polarisation lies at 35° from a and the last at 14° from b, 38° apart. In between, the strongest absorption falls back to 0.55 per μm, at 1.62 eV.", "Up to 8 eV, the mean ε₂, smoothed by 0.1 eV, has peaks of 0.33 at 1.8 eV, 1.8 at 3.3 eV, 1.8 at 4.8 eV and 1.6 at 5.9 eV.", "The mean index rises by 0.2713 from 656 to 486 nm, for an Abbe number of 4.0, which doesn't count, since the crystal absorbs at or near those wavelengths.", "Sunlight (AM1.5G) offers 30.2 mA/cm² above the band gap of 1.47 eV, of which a film 500 nm thick on a mirror, with no reflection at its front, absorbs 16.9. With only the radiative loss of a perfect absorber with that gap, a film's efficiency would be 18.0%.", "The remaining notes are on the crystal's structure and ground state.", "The crystal's structure is within 0.1 Å of space group Cm.", "The crystal's relaxation began in space group C2/m with 12 atoms in the primitive cell, and didn't keep that symmetry.", "The magnetic order is undecided, since the lowest states are too close to rank with confidence."]}, "run_times": {"this_property": ["HSE06 single point with band energies (12 atoms, 24 k-points, bands at 10 k-points, spin-polarised): 1.9 min on 16 vCPUs (Intel Xeon).", "r²SCAN+U+rVV10 single point with independent-particle optics (12 atoms, 120 k-points, 30-point k-mesh for the optics, 140 bands, k·p interpolation between the k-points, spin-polarised): 1.8 min on 16 vCPUs (Intel Xeon).", "r²SCAN+U+rVV10 single point with independent-particle optics (12 atoms, 120 k-points, 1 k-point for the optics, 35 empty bands, spin-polarised): 3.5 min on 16 vCPUs (Intel Xeon).", "Together these used 1.9 vCPU-hours."]}}